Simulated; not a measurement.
{"molecule": "CrO2I2", "what": "The cross section and rate for the ionisation of diiododioxochromium by electrons, with its polarisability, in the gas", "formula": "CrI2O2", "about": "Each species is calculated as one molecule in vacuum, in its lowest form found. Molecules are chosen to fill series, and some have never been made.", "series": ["The ions of MO2I2, in the gas", "The ions of CrO2X2, in the gas"], "method": {"structure": "The lowest form found of the neutral, a singlet, from starts that the learned potential OrbMol-v2 proposed. It was relaxed in ωB97X-D3(BJ), in PySCF.", "cross_section": "The binary-encounter-Bethe (BEB) model of Kim and Rudd (Phys. Rev. A 50, 3954), a formula with no fitted constant, on the binding and kinetic energies of Hartree–Fock orbitals from PySCF 2.15.1. Those are in def2-TZVP. The level with the largest share (92%) of the orbital that ωB97X-D3(BJ)'s ion lacks is moved to ωB97M-V's vertical ionisation energy, as is any that lies above that, and the others keep Hartree–Fock's energies, which are often too deep. The rates depend strongly on those levels, so they're rougher than the peak. It's the total over all the ions that a collision gives, but leaves out excitation followed by autoionisation. Orbitals of like energies are listed together. Atoms beyond Ne have that basis uncontracted, and SBKJC core potentials, after Huo and Kim (Chem. Phys. Lett. 319, 576). Ionisation from those cores is left out.", "on_G₀W₀'s_levels": "The same sum, on ωB97X-D3(BJ)'s orbitals in that basis, with their binding energies from PySCF's G₀W₀ (density-fitted, by analytic continuation), and with no level moved. Each estimates a band of the photoelectron spectrum, without spin–orbit coupling, though beyond about 20 eV a real band often breaks up into satellites. Levels that DFT puts deeper than 40 eV only keep DFT's energies, and are marked so. A level's make-up is Löwdin's, in the free atoms' orbitals.", "dipole_and_polarisability": "ωB97M-V without its VV10 term, in PySCF, with all electrons in x2c-TZVPPall and diffuse functions. The polarisability is the electronic part alone, from the dipole in small static fields."}, "checks_against_measurements": ["On 1 measured peak cross section of a transition metal's compound, BEB on Hartree–Fock's levels is off by 0.30 Å² (2.0%), but that is too few to judge. BEB on G₀W₀'s levels is off by 9.7%.", "The rates, and the cross sections away from the peak, aren't checked.", "On 23 measured first photoelectron bands of transition metals' compounds (mostly closed shells), G₀W₀ is off by a mean of 0.25 eV (2.6%) and at most 0.7 eV, which passes the limit of 5% that was set beforehand. Their deeper levels aren't checked.", "On 16 measured polarisabilities (of hydrides, halides, three metallocenes and OsO4), ωB97M-V is off by a mean of 0.31 Å³ (3.6%), which passes the limit of 6% that was set beforehand, as do its trends. It had no case like this one, so this counts as unchecked."], "doubts": ["Some of these results are doubtful; see the notes after them."], "vertical_ionisation_energy_eV": {"ωB97M-V": 9.62, "PBE0-D3(BJ)": 9.59, "r²SCAN-D4": 9.57, "B2GP-PLYP-D3(BJ)": 11.09, "CCSD(T)": 9.96}, "Hartree–Fock_orbitals_[binding_eV,kinetic_eV,electrons]": [[10.5, 15.9, 2, "moved to the ionisation energy"], [10.8, 16.7, 2], [11.2, 16.6, 2], [11.9, 17.3, 2], [13.0, 36.7, 2], [13.2, 23.0, 2], [14.7, 64.0, 2], [16.3, 76.0, 6], [18.1, 92.1, 2], [18.3, 74.9, 2], [24.9, 13.4, 2], [25.2, 11.7, 2], [35.8, 87.2, 4], [68.6, 84.8, 6], [104.0, 46.6, 2], [562.3, 794.7, 4]], "BEB_cross_section_Å²": {"10 eV": 0.0779, "12 eV": 0.817, "15 eV": 2.86, "20 eV": 6.22, "30 eV": 10.6, "50 eV": 13.8, "70 eV": 14.3, "100 eV": 13.7, "200 eV": 10.9, "500 eV": 6.45, "1000 eV": 3.94}, "its_peak": {"eV": 70, "Å²": 14.3}, "BEB_rate_coefficient_for_Maxwellian_electrons_m³_per_s": {"kT = 2 eV": {"value": 4.6e-16, "with_the_methods'_highest_and_lowest_ionisation_energies": [3.1e-16, 4.6e-16]}, "kT = 3 eV": {"value": 3.6e-15, "with_the_methods'_highest_and_lowest_ionisation_energies": [2.8e-15, 3.7e-15]}, "kT = 5 eV": {"value": 2.2e-14, "with_the_methods'_highest_and_lowest_ionisation_energies": [1.9e-14, 2.3e-14]}, "kT = 10 eV": {"value": 1.1e-13, "with_the_methods'_highest_and_lowest_ionisation_energies": [9.9e-14, 1.1e-13]}}, "on_G₀W₀'s_levels": {"G₀W₀_levels_[binding_eV,kinetic_eV,electrons,make-up]": [[9.9, 16.4, 2, "96% I 5p"], [10.2, 17.4, 2, "94% I 5p"], [10.5, 20.0, 2, "89% I 5p"], [11.1, 22.4, 2, "80% I 5p"], [11.8, 36.6, 2, "70% I 5p"], [12.3, 23.8, 2, "76% I 5p"], [12.4, 63.5, 2, "91% O 2p"], [14.0, 81.8, 4, "62% O 2p, 31% Cr 3d"], [14.6, 79.1, 2, "55% O 2p, 42% Cr 3d"], [15.2, 95.5, 2, "56% O 2p, 33% Cr 3d"], [15.4, 81.3, 2, "59% O 2p, 37% Cr 3d"], [21.6, 12.4, 4, "91% I 5s"], [29.3, 89.0, 4, "84% O 2s"], [58.2, 83.5, 6, "97% Cr 3p", "DFT's"], [88.2, 45.8, 2, "96% Cr 3s", "DFT's"], [525.4, 793.9, 4, "100% O 1s", "DFT's"]], "BEB_cross_section_Å²": {"10 eV": 0.0117, "12 eV": 1.06, "15 eV": 3.59, "20 eV": 7.48, "30 eV": 12.3, "50 eV": 15.8, "70 eV": 16.3, "100 eV": 15.7, "200 eV": 12.4, "500 eV": 7.31, "1000 eV": 4.45}, "its_peak": {"eV": 68, "Å²": 16.3}, "BEB_rate_coefficient_for_Maxwellian_electrons_m³_per_s": {"kT = 2 eV": 5.7e-16, "kT = 3 eV": 4.5e-15, "kT = 5 eV": 2.7e-14, "kT = 10 eV": 1.3e-13}, "agreement": "Its first level, at 9.94 eV, is within 1% of ωB97M-V's vertical ionisation energy without its spin–orbit shift. Its peak is 14% above that on Hartree–Fock's levels, and its rate at kT = 3 eV is 23% above theirs."}, "in_ωB97M-V": {"dipole_moment_D": 1.31, "mean_polarisability_Å³": 16.9}, "atoms_in_ωB97X-D3(BJ)_Å": "Cr 0.000 0.000 0.000; O -0.010 -1.359 -0.707; O -1.430 0.433 0.340; I 0.992 1.657 -1.493; I 1.271 -0.205 2.074", "notes_on_the_results": {"doubts": ["The double hybrid lies 1.47 eV outside the other functionals' range for the vertical ionisation energy. Either side may be wrong, as where one determinant describes a species badly.", "In ωB97M-V, CrO2I2⁺ at the neutral's structure is a mixture of spins (⟨S²⟩ is 1.00, against 0.75 for a pure doublet), and no energy is corrected for that."]}, "run_times": ["ωB97X-D3(BJ) relaxations of a neutral species, with its vibrations, and its single points in four functionals and with spin–orbit coupling, and its ions at that structure, its Hartree–Fock orbitals and its dipole in small fields, in PySCF (5 atoms): 641 s on 8 vCPUs (AMD EPYC).", "ωB97X-D3(BJ) single points of a neutral and its cation, with the neutral's Hartree–Fock orbitals and G0W0 levels, in PySCF (5 atoms): 76 s on 4 vCPUs (Intel Xeon)."]}